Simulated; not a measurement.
{"formula": "Hf6CoP2", "space_group": "P-62m", "property": "electric field gradients and quadrupole couplings", "method": {"name": "r²SCAN", "program": "dft", "known_error": "In our tests on 74 crystals, 83 quadrupole couplings of various elements lay typically 10% from the measured ones, and within 25% four times in five, though small ones can be far off."}, "notes": ["The gradients are for atoms at rest. Vzz is the tensor's principal value of largest size. A coupling is the size of eQVzz/h, for the isotope's tabulated quadrupole moment Q (Stone, IAEA, INDC(NDS)-0833, 2021). A site's number counts its element's sites in the structure's order.", "Spin–orbit coupling is left out, which can move the gradients at and beside Hf. In our tests it moved some heavy elements' by next to nothing, and Bi's in Bi₂Se₃ by over half.", "The remaining notes are on the crystal's structure and ground state.", "r²SCAN puts the magnetic metals Cr, Fe and Co too low in energy beside many of their compounds, so one that has been made can seem unstable, most of all where that element is among its competing phases."], "caution": "Some of these results are doubtful; see the notes after them.", "structure": {"cell": {"a": 7.3, "c": 3.476}, "sites": [["Hf", "3f", 0.4127, 0, 0], ["Hf", "3g", 0.75, 0, 0.5], ["Co", "1a", 0, 0, 0], ["P", "2d", "1/3", "2/3", 0.5]], "relaxed_in": "r²SCAN", "starting_structure": "a calculated one from the Open Quantum Materials Database"}, "values": {"sites": {"Hf1": {"Vzz_1e21_V_per_m2": -15.4, "asymmetry": 0.73, "isotope": "177Hf", "quadrupole_coupling_size_MHz": 1257, "highest_NQR_line_MHz": 254}, "Hf2": {"Vzz_1e21_V_per_m2": -12.6, "asymmetry": 0.14, "isotope": "177Hf", "quadrupole_coupling_size_MHz": 1030, "highest_NQR_line_MHz": 220}, "Co": {"Vzz_1e21_V_per_m2": 9.25, "asymmetry": 0.0, "Vzz_axis": "along c", "isotope": "59Co", "quadrupole_coupling_size_MHz": 93.9, "highest_NQR_line_MHz": 20.1}, "P": {"Vzz_1e21_V_per_m2": -1.2, "asymmetry": 0.0}}}, "ground_state": {"method": "r²SCAN", "program": "dft", "energy_above_hull_meV_per_atom": 49, "magnetic_order": "none"}, "notes_on_the_results": {"notes": ["By Löwdin's projections, Co's d orbitals hold 7.87 electrons, and dxy + dx²−y² − (dxz + dyz)/2 − dz² is +0.10, with z along the axis of Vzz. These counts move charge from anions to cations, so they compare only between sites with like neighbours, and to about 0.03 electron. A positive imbalance makes Vzz more positive, but uneven p orbitals, which aren't counted, often outweigh it.", "At Hf1, Hf2 and P, a coarser mesh of k-points may change the gradient by up to a quarter, or by 0.04 × 10²¹ V/m² where it is small."]}, "run_times": {"this_property": ["r²SCAN single point with electric field gradients (9 atoms, 2,904 k-points): 36 s on 16 vCPUs (AMD EPYC).", "r²SCAN single point with electric field gradients (9 atoms, 1,458 k-points): 71 s on 4 vCPUs (AMD EPYC).", "r²SCAN single point (9 atoms, 686 k-points): 46 s on 4 vCPUs (AMD EPYC).", "Together these used 17 vCPU-minutes."]}}